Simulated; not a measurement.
{"formula": "LuPd3", "space_group": "Pm-3m", "property": "relaxed structure and ground state", "method": {"name": "PBEsol", "program": "VASP 6.6.1", "in_general": "The crystal is relaxed with density functional theory in VASP, a plane-wave PAW code, using PBEsol, a GGA functional, with spin. DFT starts from a learned potential's guess (PET-MAD or PET-OMat) where that lies near the starting structure, and from the starting structure too where the guess goes far. A few collinear magnetic orders are tried wherever a moment survives, and the relaxation keeps the starting symmetry unless such an order lowers it. All this is at 0 K, for perfectly ordered crystals, without zero-point energy, spin–orbit coupling, a Hubbard U or long-range dispersion forces. VASP gives the energies, forces and stresses, and our own optimiser moves the atoms and the cell, with the stress corrected for the finite cutoff."}, "structure": {"cell": {"a": 4.021}, "sites": [["Lu", "1a", 0, 0, 0], ["Pd", "3c", 0, 0.5, 0.5]], "relaxed_in": "PBEsol", "starting_structure": "a measured one from the Crystallography Open Database", "before_relaxation": {"space_group": "Pm-3m", "cell": {"a": 4.029}, "sites": [["Lu", "1a", 0, 0, 0], ["Pd", "3c", 0, 0.5, 0.5]]}}, "values": {"volume_Å3_per_atom": 16.25, "density_g_per_cm3": 12.62, "formation_energy_eV_per_atom": -0.887, "band_gap_eV": 0.0, "magnetic_order": "none"}, "measured": ["Measured at an unlisted temperature: a = 4.029 Å (Erdmann and Keller, Journal of Solid State Chemistry 7, 40, 1973; COD 1523562). The relaxed volume is 0.6% smaller."], "notes_on_the_results": {"notes": ["Relaxed LuPd₃: space group Pm-3m, 4 atoms in the primitive cell, 16.25 Å³ per atom, 12.62 g/cm³", "Neighbours: Lu has 12 Pd at 2.84 Å [cuboctahedron]. Pd has 4 Lu at 2.84 Å and 8 Pd at 2.84 Å [cuboctahedron].", "Formation energy: −0.887 eV per atom, from hcp Lu (space group P6_3/mmc) and fcc Pd (space group Fm-3m, ferromagnetic in PBEsol, unlike the real metal).", "Magnetism: no moments. No lower state came from starting with parallel spins.", "Band gap (PBEsol): none, so it is a metal. The density of states at the Fermi level, averaged over about 0.1 eV, is 0.66 per eV per atom."]}, "run_times": {"this_calculation": ["VASP, PBEsol single point, 3 runs (4 atoms, light settings): from 15 s (500 k-points) to 22 s (500 k-points, spin-polarised) on 16 vCPUs, summing to 58 s.", "The learned potential PET-OMat, finite-difference Hessian to precondition DFT's relaxation, 2 runs (4 atoms): 8 to 10 s each on 4 vCPUs (AMD EPYC).", "VASP, PBEsol relaxation, 2 runs (4 atoms, 3 steps): 32 s (500 k-points) and 77 s (13×13×13 k-mesh) on 16 vCPUs.", "VASP, PBEsol single point with band energies (4 atoms, 686 k-points, bands at 100 k-points): 25 s on 16 vCPUs (Intel Xeon).", "Together these used 52 vCPU-minutes."]}}